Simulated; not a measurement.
{"formula": "SrAu6Zn6", "space_group": "Immm", "property": "Bader charges", "method": {"name": "r²SCAN, with Bader's analysis of the density", "program": "our DFT code", "known_error": "In our tests on over 100 crystals, our DFT code's and VASP's mean charges of an element differed by 0.01 e in the median, and by about 0.3 e at most, in perchlorates, where our DFT code's match a calculation with all the electrons."}, "notes": ["Sites are numbered by element in the order of the structure's list, and are given only where an element's atoms differ by 0.05 e or more.", "A Bader charge is not an oxidation state: in a salt it's usually smaller, and in an alloy it also counts how the atoms share the space.", "Our own script averages the atoms' charges, and gives any maximum of the density on a bond between two like atoms of a non-metal or metalloid to those atoms.", "Electrons between the atoms, as in an electride, count as an atom's unless the density has a maximum there.", "The values leave out spin–orbit coupling."], "values": {"mean_charges_e": {"Sr": 1.41, "Au": -0.62, "Zn": 0.39}, "charges_of_unlike_sites_e": {"Au1": -0.59, "Au2": -0.54, "Au3": -0.73}, "mean_basin_volumes_Å3": {"Sr": 16.4, "Au": 21.8, "Zn": 12.6}}, "structure": {"cell": {"a": 5.21, "b": 9.043, "c": 9.44}, "sites": [["Sr", "2a", 0, 0, 0], ["Au", "4g", 0, 0.3395, 0], ["Au", "4i", 0, 0, 0.3466], ["Au", "4j", 0.5, 0, 0.1888], ["Zn", "4h", 0, 0.2622, 0.5], ["Zn", "8k", 0.25, 0.25, 0.25]], "relaxed_in": "r²SCAN", "starting_structure": "a calculated one from the Alexandria database"}, "ground_state": {"method": "r²SCAN", "program": "our DFT code", "energy_above_hull_meV_per_atom": 30, "magnetic_order": "none"}, "run_times": {"this_property": ["Our DFT code, r²SCAN single point with Bader charges (13 atoms, 500 k-points): 18 s on 16 vCPUs (AMD EPYC)."]}}